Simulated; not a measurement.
{"formula": "MgZnO2", "space_group": "P3m1", "property": "band gap", "method": {"name": "HSE06, without phonons or spin–orbit coupling, but for the values that name the coupling", "program": "dft", "known_error": "In our tests on 31 oxides and halides of Zn, Cd, Ga, In, Ge, Sn or Sb, HSE06's gap was nearly always narrower than the measured one, by 0.55 eV on average."}, "structure": {"cell": {"a": 3.261, "c": 5.127}, "sites": [["Mg", "1a", 0, 0, 0], ["Zn", "1b", "1/3", "2/3", 0.4939], ["O", "1a", 0, 0, 0.6129], ["O", "1b", "1/3", "2/3", 0.1077]], "relaxed_in": "r²SCAN", "starting_structure": "a calculated one from the Materials Project"}, "values": {"band_gap_eV": 3.54, "gap_type": "direct", "valence_top_at": "Γ", "conduction_bottom_at": "Γ", "least_direct_gap_eV": 3.54, "band_gap_with_spin_orbit_eV": 3.52}, "measured": ["Measured on MgZnO2 (alloy, P63mc): band gap 4.5 eV (film).", "Measured on Mg0.5Zn0.5O (alloy): band gap 4.5 eV (film, metastable solid solution).", "Measured on Mg0.5Zn0.5O (alloy): band gap 4.5 eV (film)."], "ground_state": {"method": "r²SCAN", "program": "dft", "energy_above_hull_meV_per_atom": 53, "band_gap_eV": 2.31, "magnetic_order": "none"}, "notes_on_the_results": {"notes": ["The gap with spin–orbit coupling is HSE06's, less the 0.02 eV that the coupling takes from the gap in r²SCAN on this structure."]}, "run_times": {"this_property": ["HSE06 single point (4 atoms, 240 k-points): 6 s on 16 vCPUs (AMD EPYC).", "r²SCAN+SOC single point with band energies (4 atoms, 240 k-points, with a search for the band edges): 16 s on 4 vCPUs (AMD EPYC).", "Together these used 2.7 vCPU-minutes.", "Of these, the runs added for a study of the band edges with spin–orbit coupling used 64 vCPU-seconds."]}}